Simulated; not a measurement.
{"formula": "C24H24I2S2Si2", "space_group": "P-1", "property": "relaxed structure and formation energy", "method": {"name": "r²SCAN+rVV10", "program": "dft", "known_error": "On molecular and organic crystals with hydrogen in our tests, none with a Hubbard U, it put 14 formation energies 0.1 eV per atom below their measured enthalpies, and made volumes 5% too small, on average. Its competing phases and elements may have used any of our builds. Put on one zero, their energies agreed within 0.13 meV per atom in nine of ten, but about one magnetic run in fifty ended in another state."}, "notes": ["The values with spin–orbit coupling rest on a further run, with no atom moved. All the others leave it out.", "The hull is built from a list of measured and predicted phases of these elements, in the same method. Most of those were relaxed by a learned potential and then loosely by DFT, which in a few left the potential's cell as it was.", "The formation energy leaves out zero-point energy, which matters with so much hydrogen.", "The cohesive energy is relative to free atoms, and not to free molecules.", "An organic compound can lie far above the hull and still keep, since its bonds change only over high barriers.", "The groups are judged by their atoms' distances, and leave out bonds to metals.", "A label such as C1 counts that element's sites, in the structure's order.", "Our list of phases has no other structure of this formula, so none was compared."], "caution": "Some of these results are doubtful; see the notes after them.", "structure": {"cell": {"a": 6.617, "b": 7.386, "c": 13.183, "alpha": 88.66, "beta": 82.13, "gamma": 76.14}, "sites": [["Si", "2i", 0.1134, 0.0757, 0.2021], ["C", "2i", 0.0479, 0.3965, 0.5877], ["C", "2i", 0.0341, 0.8912, 0.1329], ["C", "2i", 0.1354, 0.7897, 0.72], ["C", "2i", 0.1562, 0.496, 0.4142], ["C", "2i", 0.205, 0.3885, 0.5048], ["C", "2i", 0.2389, 0.2204, 0.1069], ["C", "2i", 0.3051, 0.659, 0.7438], ["C", "2i", 0.2958, 0.9713, 0.2953], ["C", "2i", 0.3153, 0.4894, 0.3301], ["C", "2i", 0.4098, 0.2747, 0.5065], ["C", "2i", 0.4421, 0.7313, 0.5774], ["C", "2i", 0.4863, 0.6218, 0.6669], ["H", "2i", -0.035, 0.7989, 0.1853], ["H", "2i", 0.0835, 0.0447, 0.9162], ["H", "2i", 0.0857, 0.3157, 0.6554], ["H", "2i", 0.1563, 0.2471, 0.0399], ["H", "2i", 0.1685, 0.805, 0.0843], ["H", "2i", 0.2291, 0.8795, 0.3493], ["H", "2i", 0.2437, 0.3541, 0.1387], ["H", "2i", 0.2792, 0.5715, 0.2627], ["H", "2i", 0.3327, 0.0797, 0.3394], ["H", "2i", 0.4012, 0.1445, 0.0819], ["H", "2i", 0.4448, 0.1915, 0.5736], ["H", "2i", 0.4429, 0.8881, 0.2547], ["S", "2i", 0.1875, 0.8702, 0.5952], ["I", "2i", 0.3109, 0.5151, 0.8827]], "relaxed_in": "r²SCAN+rVV10", "before_relaxation": {"source": "a measured one from the Crystallography Open Database", "space_group": "P-1", "cell": {"a": 6.609, "b": 7.694, "c": 13.414, "alpha": 88.61, "beta": 79.42, "gamma": 75.95}, "sites": [["Si", "2i", 0.1401, 0.0707, 0.1998], ["C", "2i", 0.0382, 0.3997, 0.5857], ["C", "2i", 0.0651, 0.8883, 0.1359], ["C", "2i", 0.1143, 0.7949, 0.722], ["C", "2i", 0.165, 0.4927, 0.4151], ["C", "2i", 0.2049, 0.3892, 0.5031], ["C", "2i", 0.2753, 0.2074, 0.1048], ["C", "2i", 0.2798, 0.668, 0.7452], ["C", "2i", 0.3179, 0.972, 0.2892], ["C", "2i", 0.3333, 0.4821, 0.3304], ["C", "2i", 0.4081, 0.2767, 0.5042], ["C", "2i", 0.4352, 0.733, 0.5788], ["C", "2i", 0.4691, 0.6277, 0.6675], ["H", "2i", 0.0091, 0.8132, 0.1837], ["H", "2i", 0.0246, 0.0651, 0.9102], ["H", "2i", 0.0638, 0.3301, 0.6407], ["H", "2i", 0.1676, 0.2656, 0.0619], ["H", "2i", 0.2001, 0.812, 0.0948], ["H", "2i", 0.2581, 0.8951, 0.3356], ["H", "2i", 0.2938, 0.3102, 0.1421], ["H", "2i", 0.3063, 0.5486, 0.2722], ["H", "2i", 0.3572, 0.0617, 0.3241], ["H", "2i", 0.3926, 0.1444, 0.0681], ["H", "2i", 0.4289, 0.2166, 0.5661], ["H", "2i", 0.4534, 0.8964, 0.2495], ["S", "2i", 0.1792, 0.8702, 0.5979], ["I", "2i", 0.2749, 0.5286, 0.881]]}}, "values": {"formation_energy_eV_per_atom": -0.037, "energy_above_hull_meV_per_atom": 172, "cohesive_energy_eV_per_atom": 4.85, "band_gap_eV": 1.26, "gap_is_direct": false, "least_direct_gap_eV": 1.44, "density_g_per_cm3": 1.84, "volume_Å3_per_atom": 11.47, "magnetic_order": "none", "formation_energy_with_spin_orbit_eV_per_atom": -0.037, "band_gap_with_spin_orbit_eV": 1.26, "least_direct_gap_with_spin_orbit_eV": 1.44, "covalent_groups_of_non_metals_per_formula_unit": {"C24H24I2S2Si2": 1}, "dimensions_of_bonding": 0, "is_polar": false, "nearest_neighbours_Å": {"C–H": 1.08, "C–C": 1.36, "C–S": 1.74, "Si–C": 1.86, "C–I": 2.1}, "neighbours": {"Si": "4 C (1 at 1.86, 2 at 1.87 and 1 at 1.88 Å) [SiC₄ tetrahedron, angles 105 to 114°]", "C1, C9 and C10": "1 H at 1.08 to 1.09 Å and 2 C at 1.37 to 1.42 Å (C–C–C 119 to 122°)", "C2, C6 and C8": "3 H at 1.09 to 1.10 Å and 1 Si at 1.86 to 1.87 Å", "C3": "1 C at 1.36 Å, 1 S at 1.75 Å and 1 Si at 1.88 Å", "C4, C5 and C12": "3 C at 1.38 to 1.45 Å", "C7": "2 C at 1.36 and 1.44 Å (116° apart) and 1 I at 2.10 Å", "C11": "2 C at 1.37 and 1.44 Å (122° apart) and 1 S at 1.74 Å", "H1, H2, H3, H4, H5, H6, H7, H8, H9, H10, H11 and H12": "1 C at 1.08 to 1.10 Å", "S": "2 C at 1.74 and 1.75 Å (93° apart)", "I": "1 C at 2.10 Å"}, "lowest_mixture_of_other_formulas": [{"formula": "CH4", "space_group": "I-43m", "share_of_atoms": 0.556, "formation_energy_eV_per_atom": -0.258, "structure_is_from": "the Materials Project"}, {"formula": "C", "share_of_atoms": 0.324}, {"formula": "SiS2", "space_group": "P2_1/c", "share_of_atoms": 0.056, "formation_energy_eV_per_atom": -0.753, "structure_is_from": "the Materials Project"}, {"formula": "SiI4", "space_group": "Pa-3", "share_of_atoms": 0.046, "formation_energy_eV_per_atom": -0.4, "structure_is_from": "the Materials Project"}, {"formula": "SiC", "space_group": "P6_3mc", "share_of_atoms": 0.018, "formation_energy_eV_per_atom": -0.324, "structure_is_from": "the Materials Project"}], "energy_above_that_mixture_meV_per_atom": 172}, "measured": ["The calculation began from the structure of COD 4027521 (Journal of Organic Chemistry, 2012, doi:10.1021/jo301438t).", "Measured: volume 12.04 Å³/atom (293 K, diffraction)."], "notes_on_the_results": {"notes": ["DFT reaches this structure both by itself and after a learned potential has taken the relaxation's first steps. No distortion of lower symmetry was looked for, except any that an order of spins or orbitals brings, so the crystal may be unstable against one.", "The strongest bonds, judged by their lengths, form separate Si₂C₂₄H₂₄S₂I₂ groups, and the shortest contact between those is H–H at 2.26 Å. Between atoms other than H it is C–C at 3.50 Å.", "The formation energy is relative to diamond Si, graphite, H₂ molecules, orthorhombic S₈ and solid I₂.", "The SiS₂ in the mixture lies 7 meV per atom below a measured form, which is in space group Ibam (COD 1010272).", "No moments survive from a start with parallel spins.", "The band gap is indirect, from the zone-boundary point k = (0, 0.5, −0.5) to the zone-boundary point k = (0.5, 0.5, 0). The least direct gap lies at the zone-boundary point k = (0, 0.5, −0.5). Here k is in the reciprocal axes of the conventional cell.", "In our tests on crystals of molecules, so narrow a gap in r²SCAN+rVV10 was typically 25 to 40% narrower than HSE06's, which may itself be too narrow."]}, "run_times": {"relaxation_and_ground_state": ["The learned potential PET-MAD, first guess at the structure, which DFT may not use (54 atoms): 50 s on 4 vCPUs (AMD EPYC).", "r²SCAN+rVV10 single point, 3 runs (54 atoms): from 8 s (12 k-points) to 14 s (18 k-points, spin-polarised) on 16 vCPUs, summing to 34 s.", "r²SCAN+rVV10 relaxation, 4 runs (54 atoms): from 16 s (18 k-points, 2 steps) to 35 s (18 k-points, 14 steps) on 16 vCPUs, summing to 91 s.", "r²SCAN+rVV10 single point with band energies, 3 runs (54 atoms, 18 k-points): from 22 s (bands at 30 k-points) to 82 s (bands at 45 k-points) on 16 vCPUs, summing to 2.2 min.", "r²SCAN+rVV10+SOC single point with band energies (54 atoms, 12 k-points, bands at 12 k-points): 25 s on 16 vCPUs (Intel Xeon).", "Together these used 78 vCPU-minutes."]}}